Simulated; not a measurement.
{"formula": "ZrAs2", "space_group": "Pnma", "property": "Seebeck coefficient against doping and temperature", "of": {"carriers": "holes"}, "method": {"name": "Boltzmann equation at a constant relaxation time, on HSE06's bands with spin–orbit coupling, as our own script fitted them to its levels and r²SCAN's", "program": "The DFT code and BoltzTraP2 26.3.1", "known_error": "In our tests on five undoped semimetals at 300 K, it had the wrong sign in two, and missed the measured coefficients by 8 to 79 μV/K, while it gave another, Fe₂VAl, a false gap of about 1 eV. In later tests with the DFT code on ScAs and WSi₂, whose bands overlap by over 1 eV, it had the right signs, and missed their small coefficients by up to 7 μV/K. Our only test on a doped crystal whose bands overlap by over 0.1 eV in r²SCAN was Cu₃SbSe₄, which is really a semiconductor, and there it missed measured coefficients by up to 370 μV/K. Our checks add no k-points between the lines that a note describes, so a value can occasionally be off by several times what they show, above all where many bands cross near an edge, as in a supercell."}, "notes": ["Each mass is that of one parabolic band with as many holes and the same conductivity or Seebeck coefficient. Those are of the holes alone, and count the undoped crystal's own among them.", "The values without an axis are for grains of all orientations side by side.", "While one sign of carrier conducts, the coefficient depends on how the relaxation time changes with energy, and not on its length. The second set of values has scattering in proportion to the density of states, which in doped crystals missed measurements by more, nearly always falling short, and sometimes had the wrong sign. Among undoped semimetals it had the measured sign in CoSi, NbP, NbAs, TaAs and ScAs, but on r²SCAN's bands not in Fe₂VAl.", "Doping only moves the Fermi level in the static crystal's bands, which is crude at 10²¹ per cm³. Phonon drag and polarons are left out, and whether the crystal can be so doped or so heated isn't calculated."], "caution": "Some of these results are doubtful; see the notes after them.", "structure": {"cell": {"a": 6.831, "b": 3.714, "c": 9.087}, "sites": [["Zr", "4c", 0.225, 0.25, 0.1612], ["As", "4c", 0.0844, 0.25, 0.8514], ["As", "4c", 0.1179, 0.25, 0.458]], "relaxed_in": "r²SCAN", "starting_structure": "a measured one from the Crystallography Open Database"}, "values": {"net_doping_per_cm3": [1e+18, 1e+19, 1e+20, 1e+21], "seebeck_coefficient_microvolt_per_K": {"300 K": [-6, -6, -4, 19], "600 K": [-8, -8, -3, 30], "900 K": [-6, -6, -1, 36]}, "seebeck_coefficient_with_scattering_by_density_of_states_microvolt_per_K": {"300 K": [2, 2, 8, 9], "600 K": [10, 10, 13, 17], "900 K": [16, 16, 17, 21]}, "seebeck_coefficient_by_axis_microvolt_per_K": {"a": {"300 K": [-26, -27, -28, 15], "600 K": [-41, -41, -41, 17], "900 K": [-45, -45, -43, 15]}, "b": {"300 K": [20, 20, 22, 19], "600 K": [30, 31, 34, 34], "900 K": [35, 35, 39, 46]}, "c": {"300 K": [null, null, -7, 25], "600 K": [null, null, null, 39], "900 K": [-10, -10, -2, 40]}}, "conductivity_over_relaxation_time_1e18_per_ohm_m_s": {"300 K": [64, 63, 63, 84], "600 K": [67, 67, 66, 84], "900 K": [72, 72, 71, 86]}, "conductivity_over_relaxation_time_by_axis_1e18_per_ohm_m_s": {"a": {"300 K": [89, 89, 83, 64], "600 K": [90, 89, 84, 68], "900 K": [92, 92, 88, 75]}, "b": {"300 K": [74, 74, 79, 140], "600 K": [81, 81, 85, 140], "900 K": [90, 90, 93, 140]}, "c": {"300 K": [27, 27, 27, 43], "600 K": [30, 30, 29, 43], "900 K": [33, 33, 33, 43]}}, "undoped_seebeck_coefficient_microvolt_per_K": {"300 K": -6, "600 K": -8, "900 K": -6}, "undoped_seebeck_coefficient_with_scattering_by_density_of_states_microvolt_per_K": {"300 K": 2, "600 K": 10, "900 K": 16}, "undoped_seebeck_coefficient_by_axis_microvolt_per_K": {"a": {"300 K": -26, "600 K": -41, "900 K": -45}, "b": {"300 K": 20, "600 K": 30, "900 K": 35}, "c": {"300 K": null, "600 K": null, "900 K": -10}}, "undoped_conductivity_over_relaxation_time_1e18_per_ohm_m_s": {"300 K": 64, "600 K": 67, "900 K": 72}, "undoped_conductivity_over_relaxation_time_by_axis_1e18_per_ohm_m_s": {"a": {"300 K": 89, "600 K": 90, "900 K": 92}, "b": {"300 K": 74, "600 K": 81, "900 K": 90}, "c": {"300 K": 27, "600 K": 30, "900 K": 33}}, "undoped_carriers_of_each_sign_per_cm3": {"300 K": 3.1e+20, "600 K": 3.4e+20, "900 K": 4e+20}, "fermi_level_below_the_valence_band_top_eV": {"300 K": [0.27, 0.27, 0.29, 0.48], "600 K": [0.27, 0.27, 0.29, 0.48], "900 K": [0.28, 0.28, 0.3, 0.48]}, "conductivity_mass_in_electron_masses": {"300 K": [0.21, 0.21, 0.22, 0.34], "600 K": [0.23, 0.23, 0.23, 0.35], "900 K": [0.25, 0.25, 0.26, 0.36]}, "seebeck_mass_in_electron_masses": {"300 K": [0.38, 0.38, 0.4, 0.68], "600 K": [0.45, 0.45, 0.46, 0.62], "900 K": [0.5, 0.5, 0.51, 0.62]}, "highest_power_factor_over_relaxation_time_1e10_W_per_m_K2_s": {"300 K": 3.2, "600 K": 7.6, "900 K": 11}, "doping_at_that_power_factor_per_cm3": {"300 K": 9e+20, "600 K": 1e+21, "900 K": 1e+21}, "seebeck_coefficient_at_that_power_factor_microvolt_per_K": {"300 K": 20, "600 K": 30, "900 K": 36}, "overlap_of_these_bands_eV": 0.47}, "ground_state": {"method": "r²SCAN", "program": "dft", "energy_above_hull_meV_per_atom": 0, "magnetic_order": "none"}, "notes_on_the_results": {"notes": ["The bands are r²SCAN's, corrected by a fit to HSE06's own levels at 51 k-points. Near the edges the fit misses a point that is left out of it by about 16 meV, on average.", "The bands have an overlap of 0.47 eV. A narrow gap or an overlap can change much with the method, and these results with it. HSE06 was made self-consistent on a thin k-mesh, which can widen a narrow gap by about 0.05 eV.", "Within 0.3 eV of their top, the valence bands have maxima at a point near k = (0.32, 0, 0) (2 valleys). Here k is in the reciprocal axes of the conventional cell. Valleys with a barrier of under 15 meV between them count as one. Where two bands cross, the interpolation can make the crossing look like a valley.", "The sums count the calculated bands' states within 1.2 eV of the band edges, with BoltzTraP2's limit on the Fermi function's argument (fd._FD_XMAX) set to 60. For the second set, our script finds the mean squared velocity at each energy in bins of 0.005 meV, on up to eight randomly shifted k-meshes.", "BoltzTraP2 interpolated the bands from 1,397 k-points that symmetry leaves distinct, and misses further points near the edges by about 5 meV. The crystal's lattice planes lie up to 9.1 Å apart, so each k-point near a band edge was put on a line of 12 across the zone, at right angles to those planes. As a check, the sums were repeated with lines of half as many, and with a Fourier series that is smoother from one line to the next, and on a coarser mesh of the interpolated bands, each time with other random shifts. That changes the given tables of Seebeck coefficients and conductivities by 5% or less, with a coefficient's size taken as at least 86 μV/K and at most 500. Any that it changes by over 5%, or doesn't give, is null, as is an axis's coefficient wherever its conductivity is. So is any mass or power factor that rests on one, or itself changes by over 10%, or whose best doping isn't settled.", "If the real crystal has a gap, even HSE06 may leave it too narrow or closed, since the structure was relaxed without one, which can move the bonds that set it.", "The undoped crystal's own electrons and holes change the coefficient by 10 μV/K or more up to 10²⁰ per cm³ at 300 K, up to 10²⁰ at 600 K and up to 10²¹ at 900 K, and the second set's often at heavier doping and lower temperature too. Those values, of which some even have their sign reversed, hang on the overlap, and on giving electrons and holes the same relaxation time.", "The undoped values hang on the overlap, and the coefficient above all on the assumption that electrons and holes have the same relaxation time. At 300, 600 and 900 K the two sets disagree even in its sign, so the bands alone don't settle it.", "The highest power factor is sought among the dopings of 10¹⁷ to 10²¹ per cm³ that give the coefficient the carriers' own sign, and leave the Fermi level within 0.5 eV of the overlap. At 600 and 900 K it is still rising at one of those limits. At 300, 600 and 900 K its coefficient is under 100 μV/K in size, so the carriers' own conduction of heat would leave a poor thermoelectric.", "The remaining notes are on the crystal's structure and ground state.", "Learned potentials relaxed some other structures of this formula and put them higher, and DFT didn't calculate them, so one may still be lower."]}, "run_times": {"this_property": ["r²SCAN+SOC single point with band energies, 22 runs (12 atoms, 240 k-points): from 28 s (bands at 4 k-points) to 2.6 min (bands at 81 k-points) on 16 vCPUs, summing to 29 min.", "Gaussian-process model of a hybrid's correction to the bands, 4 runs: 2 s each on 4 vCPUs, summing to 8 s.", "HSE06+SOC single point with band energies, 4 runs (12 atoms, 20 k-points, light settings): from 11 min to 16 min (both of those: bands at 9 k-points) on 16 vCPUs (AMD EPYC), summing to 56 min.", "BoltzTraP2, band interpolation and Boltzmann transport, 4 runs (12 atoms, 13 bands): from 31 s to 82 s (both of those: 1,397 irreducible k-points) on 4 vCPUs (AMD EPYC), summing to 3.5 min.", "BoltzTraP2, band interpolation and search for valleys (12 atoms, 13 bands, 678 irreducible k-points): 18 s on 4 vCPUs (AMD EPYC).", "Together these used 23 vCPU-hours."]}}